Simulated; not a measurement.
{"formula": "La2Rh4CuP3", "space_group": "P-4m2", "property": "relaxed structure and formation energy", "method": {"name": "r²SCAN", "program": "dft", "known_error": "On compounds other than oxides and halides in our tests, it missed measured formation enthalpies by 0.06 eV per atom and volumes by 1.6% on average. Its competing phases and elements may have used any of our builds. Put on one zero, their energies agreed within 0.13 meV per atom in nine of ten, but about one magnetic run in fifty ended in another state."}, "notes": ["A learned potential took the relaxation's first steps, and DFT finished it. No distortion of lower symmetry was looked for, except any that an order of spins or orbitals brings, so the crystal may be unstable against one.", "The hull is built from a list of measured and predicted phases of these elements, in the same method. Most of those were relaxed by a learned potential and then loosely by DFT, which in a few left the potential's cell as it was.", "In our tests the cohesive energies of 22 transition metals missed by 0.4 eV per atom on average, and a compound carries its elements' errors in proportion.", "The states at the Fermi level are averaged over about 0.1 eV.", "A label such as Rh1 counts that element's sites, in the structure's order.", "The formation energy is relative to double hcp La, fcc Rh, fcc Cu and black P (measured enthalpies usually start from red P or else from white P, which lies higher).", "Our list of phases has no other structure of this formula, so none was compared."], "structure": {"cell": {"a": 4.141, "c": 9.861}, "sites": [["La", "2g", 0, 0.5, 0.2587], ["Rh", "1a", 0, 0, 0], ["Rh", "1b", 0.5, 0.5, 0], ["Rh", "2g", 0, 0.5, 0.6298], ["Cu", "1c", 0.5, 0.5, 0.5], ["P", "1d", 0, 0, 0.5], ["P", "2g", 0, 0.5, 0.8656]], "relaxed_in": "r²SCAN", "before_relaxation": {"source": "a calculated one from the Alexandria database", "space_group": "P-4m2", "cell": {"a": 4.162, "c": 9.928}, "sites": [["La", "2g", 0, 0.5, 0.2588], ["Rh", "1a", 0, 0, 0], ["Rh", "1b", 0.5, 0.5, 0], ["Rh", "2g", 0, 0.5, 0.6314], ["Cu", "1c", 0.5, 0.5, 0.5], ["P", "1d", 0, 0, 0.5], ["P", "2g", 0, 0.5, 0.866]]}}, "values": {"formation_energy_eV_per_atom": -1.077, "energy_above_hull_meV_per_atom": 50, "cohesive_energy_eV_per_atom": 5.44, "band_gap_eV": 0.0, "states_at_fermi_level_per_eV_per_atom": 0.42, "unenhanced_sommerfeld_coefficient_mJ_per_K2_per_mol_of_atoms": 1.0, "density_g_per_cm3": 8.31, "volume_Å3_per_atom": 16.91, "magnetic_order": "none", "dimensions_of_bonding": 3, "is_polar": false, "nearest_neighbours_Å": {"Rh–P": 2.33, "Rh–Cu": 2.43, "La–Rh": 3.13}, "neighbours": {"La": "8 Rh (4 at 3.13 and 4 at 3.29 Å), 2 Cu at 3.15 Å and 6 P (2 at 3.15 and 4 at 3.17 Å) [LaP₆ trigonal prism; 1 more P at 3.88 Å]", "Rh1 and Rh2": "4 P at 2.46 Å, 4 Rh at 2.93 Å and 4 La at 3.29 Å [RhP₄ tetrahedron, angles 107 to 115°]", "Rh3": "3 P (1 at 2.33 and 2 at 2.43 Å), 2 Cu at 2.43 Å and 4 La at 3.13 Å", "Cu": "4 Rh at 2.43 Å, 4 P at 2.93 Å and 4 La at 3.15 Å", "P1": "4 Rh at 2.43 Å, 4 Cu at 2.93 Å and 4 La at 3.15 Å [distorted PRh₄Cu₄La₄ cuboctahedron]", "P2": "5 Rh (1 at 2.33 and 4 at 2.46 Å) and 4 La at 3.17 Å"}, "lowest_mixture_of_other_formulas": [{"formula": "La7Rh17P12", "space_group": "C2/m", "share_of_atoms": 0.72, "formation_energy_eV_per_atom": -1.214, "structure_is_by_analogy": true}, {"formula": "LaRhP", "space_group": "I4_1md", "share_of_atoms": 0.18, "formation_energy_eV_per_atom": -1.399, "structure_is_from": "the Materials Project"}, {"formula": "Cu", "share_of_atoms": 0.1}], "energy_above_that_mixture_meV_per_atom": 50}, "notes_on_the_results": {"notes": ["Through its 6 P, La shares faces with 2 La, edges with 2 La, 9 Rh and 2 Cu, and corners with 8 La (La–P–La 125 to 135°), 10 Rh and 4 Cu. Through their 4 P, Rh1 and Rh2 each share edges with 4 La and 4 Rh, and corners with 8 La and 8 Rh (Rh–P–Rh 115 to 123°). Through its 3 P, Rh3 shares edges with 5 La and 2 Cu, and corners with 2 La, 10 Rh (Rh–P–Rh 106 to 123°) and 4 Cu. Through its 4 P, Cu shares edges with 4 La, 4 Rh and 4 Cu, and corners with 8 La, 8 Rh and 4 Cu (Cu–P–Cu 180°).", "No lower state came from starting with parallel or opposed spins."]}, "run_times": {"relaxation_and_ground_state": ["The learned potential PET-MAD, first guess at the structure, which DFT may not use (10 atoms): 9 s on 4 vCPUs (Intel Xeon).", "r²SCAN single point, 10 runs: from 9 s (10 atoms, 196 k-points, light settings) to 50 s (20 atoms, 98 k-points, spin-polarised, light settings) on 4 vCPUs (AMD EPYC), summing to 3.3 min.", "r²SCAN single point, 2 runs (20 atoms, spin-polarised, light settings): 25 s (108 k-points) and 30 s (128 k-points) on 16 vCPUs (AMD EPYC).", "r²SCAN relaxation (10 atoms, 256 k-points, 6 steps): 14 s on 16 vCPUs (AMD EPYC).", "r²SCAN single point with band energies (10 atoms, 256 k-points, bands at 144 k-points): 13 s on 16 vCPUs (AMD EPYC).", "Together these used 36 vCPU-minutes."]}}